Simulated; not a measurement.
{"formula": "CaEu(OH)2Cl2", "space_group": "P3m1", "property": "Bader charges", "method": {"name": "r²SCAN, with Bader's analysis of the density", "program": "our DFT code", "known_error": "In our tests on over 100 crystals, our DFT code's and VASP's mean charges of an element differed by 0.01 e in the median, and by about 0.3 e at most, in perchlorates, where our DFT code's match a calculation with all the electrons."}, "notes": ["A Bader charge is not an oxidation state: in a salt it's usually smaller, and in an alloy it also counts how the atoms share the space.", "Our own script averages the atoms' charges, and gives any maximum of the density on a bond between two like atoms of a non-metal or metalloid to those atoms.", "The remaining notes are on the crystal's structure and ground state.", "r²SCAN can make the volume of a compound of divalent Eu 5% too small.", "r²SCAN puts europium's filled 4f states too high, so the real gap may be much wider than r²SCAN's.", "r²SCAN can choose the wrong magnetic order, or give one to a crystal that really has none."], "caution": "The crystal's structure or ground state is in some doubt; see the notes after the results.", "structure": {"cell": {"a": 3.987, "c": 9.823}, "sites": [["Ca", "1a", 0, 0, 0], ["Eu", "1b", "1/3", "2/3", 0.5002], ["O", "1c", "2/3", "1/3", 0.4258], ["O", "1c", "2/3", "1/3", 0.9407], ["H", "1c", "2/3", "1/3", 0.3274], ["H", "1c", "2/3", "1/3", 0.8423], ["Cl", "1a", 0, 0, 0.695], ["Cl", "1b", "1/3", "2/3", 0.1814]], "relaxed_in": "r²SCAN", "starting_structure": "a calculated one from the Open Quantum Materials Database"}, "values": {"mean_charges_e": {"Ca": 1.63, "Eu": 1.6, "O": -1.36, "H": 0.57, "Cl": -0.82}, "mean_basin_volumes_Å3": {"Ca": 13.1, "Eu": 19.4, "O": 17.6, "H": 2.5, "Cl": 31.3}}, "ground_state": {"method": "r²SCAN", "program": "our DFT code", "energy_above_hull_meV_per_atom": 9, "magnetic_order": "ferromagnetic", "kind_of_order_is_decided_in_this_method": false}, "notes_on_the_results": {"notes": ["The remaining notes are on the crystal's structure and ground state.", "The magnetic order is undecided, since the lowest states are too close to rank with confidence.", "The gap depends on the order: in r²SCAN and on the same k-points, another state, with opposed spins and no net moment, has a gap that is 0.07 eV wider."]}, "run_times": {"this_property": ["Our DFT code, r²SCAN single point with Bader charges (8 atoms, 400 k-points, spin-polarised): 56 s on 4 vCPUs (Intel Xeon)."]}}